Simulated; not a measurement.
{"formula": "Li2PbSnBr6", "space_group": "R3", "property": "band gap", "method": {"name": "HSE06, without phonons or spin–orbit coupling, but for the values that name the coupling", "program": "dft", "known_error": "In our tests on 56 compounds of Tl, Pb or Bi, HSE06 without spin–orbit coupling missed the measured gap by 0.5 eV on average, and was usually too wide."}, "notes": ["HSE06's band edges were sought on its k-mesh, at points where the ground state's bands lie at or near their edges, and where its own levels pointed to a narrower gap. So a place that symmetry doesn't fix is usually taken from those bands, and is only rough.", "The change that spin–orbit coupling makes to the gap is from HSE06 made self-consistent with it.", "If this is a halide perovskite, its gap with the coupling is far too narrow: in our tests by 0.5 eV with germanium, and in static cubic cells by 1.1 to 2.1 with tin and 1.5 with lead.", "Coordinates of k are in the reciprocal axes of the conventional cell."], "values": {"band_gap_eV": 3.87, "gap_type": "indirect", "valence_top_at": "Γ", "conduction_bottom_at": "near k = (0.52, −0.39, 0.84)", "least_direct_gap_eV": 3.96, "least_direct_gap_at": "near k = (0.11, 0.24, 0.43)", "band_gap_with_spin_orbit_eV": 3.26, "least_direct_gap_with_spin_orbit_eV": 3.3}, "structure": {"cell": {"a": 7.255, "c": 18.781}, "sites": [["Li", "3a", 0, 0, 0], ["Li", "3a", 0, 0, 0.4942], ["Pb", "3a", 0, 0, 0.1965], ["Sn", "3a", 0, 0, 0.6925], ["Br", "9b", 0.0063, 0.398, 0.7566], ["Br", "9b", 0.0093, 0.6067, 0.258]], "relaxed_in": "r²SCAN+rVV10", "starting_structure": "a calculated one from the Alexandria database"}, "ground_state": {"method": "r²SCAN+rVV10", "program": "dft", "energy_above_hull_meV_per_atom": 28, "band_gap_eV": 3.4, "band_gap_with_spin_orbit_eV": 2.76, "magnetic_order": "none"}, "run_times": {"this_property": ["HSE06 single point with band energies, 2 runs (10 atoms): 16 s (25 k-points, bands at 5 k-points) and 30 s (16 k-points, bands at 4 k-points) on 16 vCPUs.", "HSE06+SOC single point with band energies (10 atoms, 16 k-points, bands at 4 k-points): 3.5 min on 16 vCPUs (Intel Xeon).", "Together these used 69 vCPU-minutes."]}}